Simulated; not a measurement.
{"formula": "BaTiRuP2", "space_group": "I-4m2", "property": "Bader charges", "method": {"name": "r²SCAN, with Bader's analysis of the density", "program": "our DFT code", "known_error": "In our tests on over 100 crystals, our DFT code's and VASP's mean charges of an element differed by 0.01 e in the median, and by about 0.3 e at most, in perchlorates, where our DFT code's match a calculation with all the electrons."}, "notes": ["A Bader charge is not an oxidation state: in a salt it's usually smaller, and in an alloy it also counts how the atoms share the space.", "Our own script averages the atoms' charges, and gives any maximum of the density on a bond between two like atoms of a non-metal or metalloid to those atoms.", "Electrons between the atoms, as in an electride, count as an atom's unless the density has a maximum there."], "structure": {"cell": {"a": 3.908, "c": 13.46}, "sites": [["Ba", "2a", 0, 0, 0], ["Ti", "2c", 0, 0.5, 0.25], ["Ru", "2d", 0, 0.5, 0.75], ["P", "4e", 0, 0, 0.3572]], "relaxed_in": "r²SCAN", "starting_structure": "a calculated one from the Alexandria database"}, "values": {"mean_charges_e": {"Ba": 1.33, "Ti": 1.48, "Ru": -0.35, "P": -1.23}, "mean_basin_volumes_Å3": {"Ba": 25.6, "Ti": 10.0, "Ru": 19.5, "P": 23.8}}, "ground_state": {"method": "r²SCAN", "program": "our DFT code", "energy_above_hull_meV_per_atom": 71, "magnetic_order": "none"}, "run_times": {"this_property": ["Our DFT code, r²SCAN single point with Bader charges (5 atoms, 972 k-points): 17 s on 4 vCPUs (AMD EPYC)."]}}